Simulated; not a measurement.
{"formula": "Cu10Hg3Zn2Sn5S20", "space_group": "C2", "property": "surface energy and band edges", "of": {"face": "(3 1 -2)", "terminations": ["2 S (out of 17 S), with Cu10Hg3Zn2Sn5 at 2.21 Å beneath it as cut", "17 S (out of 19 S), with S at 0.29 Å beneath it as cut"]}, "method": {"name": "r²SCAN on a slab", "program": "dft"}, "notes": ["The cut shares one plane's atoms unevenly between the two sides, and a face that ends in a whole plane can have very different values.", "The cut breaks 3.8 Cu–S (2.29 to 2.31 Å), 2.7 Sn–S (2.44 to 2.45 Å), 1.5 Hg–S (2.56 to 2.57 Å) and 1.1 Zn–S (2.36 Å) bonds per nm², for the two new faces together.", "The slab's two sides differ, so its energy and stress are their means, and any pair of numbers is in the order of the terminations.", "The slab is bare and stoichiometric. A learned potential (PET-OMat) chose its cut.", "The values leave out spin–orbit coupling.", "The remaining notes are on the crystal's structure and ground state.", "r²SCAN puts Cu's and Ag's filled d levels too high, so such a compound's gap is typically 0.6 to 1.1 eV too narrow, and can close."], "caution": "Some of these results are doubtful; see the notes after them.", "structure": {"cell": {"a": 12.218, "b": 5.508, "c": 24.617, "beta": 90.49}, "sites": [["Cu", "4c", -0.0058, 0, 0.2557], ["Cu", "4c", 0.105, 0.5008, 0.6449], ["Cu", "4c", 0.0957, 0.5053, 0.1529], ["Cu", "4c", 0.1979, 0.0042, 0.0504], ["Cu", "4c", 0.202, -0.0039, 0.5485], ["Hg", "2a", 0, 0.5002, 0], ["Hg", "4c", 0.2081, 0.5016, 0.7958], ["Zn", "4c", 0.0949, -0.0017, 0.4031], ["Sn", "2b", 0, 0.4981, 0.5], ["Sn", "4c", 0.1031, 0.0024, 0.8974], ["Sn", "4c", 0.1915, 0.5002, 0.3067], ["S", "4c", 0.0408, 0.7631, 0.8196], ["S", "4c", 0.0352, 0.7576, 0.3295], ["S", "4c", 0.0581, 0.2393, 0.5754], ["S", "4c", 0.0584, 0.2447, 0.0822], ["S", "4c", 0.1274, 0.2681, 0.2284], ["S", "4c", 0.1469, 0.2398, 0.7151], ["S", "4c", 0.1564, 0.7521, 0.4755], ["S", "4c", 0.1652, 0.7648, 0.9755], ["S", "4c", 0.2351, 0.7461, 0.1217], ["S", "4c", 0.2512, 0.7362, 0.6183]], "relaxed_in": "r²SCAN", "starting_structure": "a calculated one from the Materials Project", "slab": {"atoms": 240, "thickness_A": 19.0, "surface_cell": {"a": 10.28, "b": 25.46, "gamma": 87.1}}}, "values": {"mean_surface_energy_J_per_m2": null, "ionisation_energy_eV": null, "electron_affinity_eV": null}, "ground_state": {"method": "r²SCAN", "program": "dft", "energy_above_hull_meV_per_atom": 8, "magnetic_order": "none"}, "notes_on_the_results": {"notes": ["Those differ slightly, which adds to the error of any difference between the runs, and can by itself fail a check.", "As cut, the slab seems to have an electric field inside, from a polar cut or from charge that passes between its sides, and it wasn't relaxed. Another termination of this face needn't have one. Such a field tilts a slab's levels, and makes its energy depend on its thickness. So its figures are unreliable, and none is given as a value.", "The remaining notes are on the crystal's structure and ground state.", "The ground state's band edges weren't searched for again with spin–orbit coupling, so its gap with that may be too wide."], "on_the_method": {"known_error": "None applies, since it gives no value."}}, "run_times": {"this_property": ["The learned potential PET-OMat, first guess at the structure, which DFT may not use (40 atoms): 13 s on 4 vCPUs (AMD EPYC).", "The learned potential PET-OMat, screening and relaxations of candidate slabs, 8 runs: from 8 s (at most 128 atoms) to 8.0 min (at most 128 atoms, 13 faces) on 16 vCPUs, summing to 23 min.", "r²SCAN single point, 38 runs: from 36 s (40 atoms, 55 k-points) to 17 min (120 atoms, 30 k-points, cell with vacuum) on 16 vCPUs, summing to 3.6 h.", "r²SCAN single point, 12 runs (cell with vacuum): from 11 min (240 atoms, 6 k-points) to 26 min (240 atoms, 18 k-points) on 32 vCPUs (Intel Xeon), summing to 3.5 h.", "r²SCAN single point, 3 runs (40 atoms): from 11 s (306 k-points) to 12 s (378 k-points) on one H100 GPU, summing to 35 s.", "r²SCAN single point, 3 runs: from 2.3 min (80 atoms, 36 k-points) to 11 min (120 atoms, 18 k-points, cell with vacuum) on 16 vCPUs (AMD EPYC), summing to 20 min.", "r²SCAN single point (80 atoms, 18 k-points, cell with vacuum): 7.6 min on 4 vCPUs (AMD EPYC).", "r²SCAN relaxation in a fixed cell, 3 runs (cell with vacuum, 5 steps): from 2.2 min (80 atoms, 8 k-points) to 17 min (120 atoms, 12 k-points) on 16 vCPUs, summing to 23 min.", "r²SCAN relaxation in a fixed cell, 2 runs (200 atoms, 12 k-points, cell with vacuum): 13 min (6 steps) and 17 min (7 steps) on 32 vCPUs (Intel Xeon).", "r²SCAN relaxation in a fixed cell, 16 runs (cell with vacuum): from 60 s (40 atoms, 16 k-points, 5 steps) to 17 min (120 atoms, 14 k-points, 6 steps) on 16 vCPUs, summing to 1.9 h.", "HSE06 single point with band energies (40 atoms, 15 k-points, bands at 1 k-point): 2.1 min on 32 vCPUs (Intel Xeon).", "HSE06 single point (40 atoms, 15 k-points): 3.8 min on 32 vCPUs (AMD EPYC).", "HSE06 single point with band energies (40 atoms, 15 k-points, bands at 5 k-points): 1.8 min on 32 vCPUs (AMD EPYC).", "r²SCAN single point with band energies, 5 runs: from 31 s (40 atoms, 25 k-points, bands at 1 k-point) to 21 min (160 atoms, 18 k-points, bands at 18 k-points, cell with vacuum) on 16 vCPUs (Intel Xeon), summing to 52 min.", "HSE06 single point, 6 runs (cell with vacuum): from 3.3 min (40 atoms, 12 k-points) to 14 min (80 atoms, 4 k-points) on 16 vCPUs, summing to 54 min.", "Together these used 268 vCPU-hours and 35 s of an H100.", "These runs were for 12 cuts of its faces together."]}}